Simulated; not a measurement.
{"formula": "CaFeSn(PO4)3", "space_group": "R3c", "property": "orbital make-up of the electronic states", "method": {"name": "r²SCAN+U (U = 2.5 eV on Fe), with Löwdin's projections of the states", "program": "our DFT code", "known_error": "In our tests on eleven compounds of Cr to Ni, VASP's U, which acts on other orbitals than our DFT code's, gave the d states 1 to 9 points more of the valence edge, in one made the lowest empty state another band's, and moved the d states' centre up by up to 0.4 eV and the anion's p down by up to 0.6 in the five where those were compared, while another choice of orbitals often changes a share by 10 to 60% of itself."}, "notes": ["Our DFT code projects the states on free atoms' orbitals, made orthogonal by Löwdin's method, and our own script averages over energy, so counts and shares are approximate.", "A shell's centre is the mean energy of the middle 80% of its filled states, over all its element's atoms, and its marks are the means around their 10% and 90% points. Its count includes its share of the bonds, so a formally empty shell has one too.", "What a shell has below the lowest energy that is counted, as in the 2s bands of N, O and F, is left out, so its count can be short.", "Energies are from the valence-band top, and states are counted down to −12 eV, or −17 for Sn 5s. A shell may have gaps between its marks, so its centre is a mean and needn't be a level. Weight in a distant band can pull a mark far out, and the centre too.", "The U lowers the filled states of the shell that it acts on and raises the empty ones, so these figures depend on its size.", "The shares of the highest filled and the lowest empty state are means over any states that are degenerate with them. Those within 0.3 eV can differ, since a flatter band nearby can outweigh that state.", "The rest of the states lies in shells that aren't named, such as most elements' outer s, or in no orbital, as between the atoms. Most metals' empty p shells aren't projected on, so their neighbours' counts and shares take in part of that weight.", "The empty d shell of Ca is projected on for the shares, and not for the counts.", "The d shell of Ca is wide enough to take in part of the neighbours' states, so its weight in the filled states can be too high.", "These states are calculated without spin–orbit coupling, which would split Sn 5p.", "The remaining notes are on the crystal's structure and ground state.", "In our tests on oxides, the gap in r²SCAN with a U missed measured ones by 0.5 eV on average, and was about as often too wide as too narrow.", "r²SCAN+U can choose the wrong magnetic order, or give one to a crystal that really has none."], "values": {"filled_shells": {"Fe 3d": {"electrons_per_atom": 5.6, "centre_eV": -5.73, "lower_mark_eV": -7.7, "upper_mark_eV": -1.9}, "Sn 5s": {"electrons_per_atom": 0.6, "centre_eV": -8.61, "lower_mark_eV": -10.0, "upper_mark_eV": -4.1}, "Sn 5p": {"electrons_per_atom": 0.9, "centre_eV": -6.01, "lower_mark_eV": -8.6, "upper_mark_eV": -2.7}, "P 3p": {"electrons_per_atom": 1.0, "centre_eV": -5.16, "lower_mark_eV": -7.1, "upper_mark_eV": -2.6}, "O 2p": {"electrons_per_atom": 5.1, "centre_eV": -2.93, "lower_mark_eV": -6.9, "upper_mark_eV": -0.6}}, "shares_within_0.3_eV_of_the_valence_band_top_percent": {"O 2p": 97, "Fe 3d": 1, "the rest": 1}, "shares_within_0.3_eV_of_the_conduction_band_bottom_percent": {"Fe 3d": 90, "O 2p": 8, "P 3p": 1, "the rest": 1}, "shares_of_the_highest_filled_state_percent": {"O 2p": 99, "the rest": 1}, "shares_of_the_lowest_empty_state_percent": {"Fe 3d": 91, "O 2p": 6, "P 3p": 1, "the rest": 2}}, "structure": {"cell": {"a": 8.639, "c": 21.997}, "sites": [["Ca", "6a", 0, 0, -0.0001], ["Fe", "6a", 0, 0, 0.1445], ["Sn", "6a", 0, 0, 0.35], ["P", "18b", 0.0013, 0.2936, 0.246], ["O", "18b", 0.0072, 0.1973, 0.1894], ["O", "18b", 0.0172, 0.184, 0.9134], ["O", "18b", 0.1423, 0.4566, 0.9719], ["O", "18b", 0.1686, 0.4789, 0.2472]], "relaxed_in": "r²SCAN+U (U = 2.5 eV on Fe)", "starting_structure": "a calculated one from the Materials Project"}, "ground_state": {"method": "r²SCAN+U", "program": "our DFT code", "energy_above_hull_meV_per_atom": 0, "magnetic_order": "antiferromagnetic"}, "run_times": {"this_property": ["Our DFT code, r²SCAN+U single point with density of states, 2 runs (36 atoms, 4×4×4 k-mesh, 8×8×8 k-mesh for the density of states, spin-polarised): 3.9 to 4.0 min each on 16 vCPUs (AMD EPYC).", "Of these, the runs added for the analysis of the shells (methods run: r²SCAN+U) used 62 vCPU-minutes.", "Of these, the runs added for the analysis of the band edges (methods run: r²SCAN+U) used 65 vCPU-minutes.", "A calculation may also rest on runs that weren't added for it."]}}